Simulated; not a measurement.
{"formula": "C10H13ClN2O3S", "space_group": "P2_1", "property": "band gap", "method": {"name": "HSE06, without phonons or spin–orbit coupling, but for the values that name the coupling", "program": "dft", "known_error": "In our tests on crystals of molecules or rare-gas atoms, HSE06's gap was 2 to 4.6 eV narrower than our G₀W₀'s and 3.8 narrower than one measured band gap, though 0.3 above one edge of absorption."}, "notes": ["Coordinates of k are in the reciprocal axes of the conventional cell."], "values": {"band_gap_eV": 4.77, "gap_type": "indirect", "valence_top_at": "Γ", "conduction_bottom_at": "zone-boundary point k = (0.5, 0, −0.5)", "least_direct_gap_eV": 4.94, "least_direct_gap_at": "zone-boundary point k = (0.5, 0, 0)", "band_gap_with_spin_orbit_eV": 4.77}, "structure": {"cell": {"a": 5.823, "b": 8.805, "c": 11.772, "beta": 99.4}, "sites": [["C", "2a", 0.0136, 0, 0.3753], ["C", "2a", 0.0485, 0.8851, 0.2987], ["C", "2a", 0.0749, 0.4044, 0.9907], ["C", "2a", 0.0694, 0.2474, 0.7036], ["C", "2a", 0.1438, 0.4778, 0.5498], ["C", "2a", 0.2277, 0.2253, 0.6289], ["C", "2a", 0.264, 0.3411, 0.5538], ["C", "2a", 0.2211, 0.8297, 0.7749], ["C", "2a", 0.3691, 0.4202, 0.1635], ["C", "2a", 0.3905, 0.9057, 0.8705], ["H", "2a", 0.0398, 0.1593, 0.7637], ["H", "2a", 0.1104, 0.1051, 0.3765], ["H", "2a", 0.1107, 0.1006, 0.0683], ["H", "2a", 0.0518, 0.8113, 0.8007], ["H", "2a", 0.1752, 0.5658, 0.49], ["H", "2a", 0.1749, 0.6018, 0.0751], ["H", "2a", 0.1921, 0.8984, 0.6963], ["H", "2a", 0.324, 0.1201, 0.6294], ["H", "2a", 0.3089, 0.308, 0.1849], ["H", "2a", 0.2882, 0.7196, 0.7532], ["H", "2a", 0.3762, 0.4916, 0.2398], ["H", "2a", 0.3294, 0.0185, 0.8909], ["H", "2a", 0.4061, 0.8379, 0.9493], ["O", "2a", 0.0952, 0.2654, 0.98], ["O", "2a", 0.3409, 0.7748, 0.1759], ["O", "2a", 0.3952, 0.0414, 0.245], ["N", "2a", 0.0838, 0.9881, 0.086], ["N", "2a", 0.1973, 0.4875, 0.0745], ["S", "2a", 0.2443, 0.9181, 0.2021], ["Cl", "2a", 0.4662, 0.3143, 0.4626]], "relaxed_in": "r²SCAN+rVV10", "starting_structure": "a measured one from the Crystallography Open Database"}, "ground_state": {"method": "r²SCAN+rVV10", "program": "dft", "energy_above_hull_meV_per_atom": 232, "band_gap_eV": 3.89, "magnetic_order": "none"}, "notes_on_the_results": {"notes": ["Spin–orbit coupling doesn't change the gap in r²SCAN on this structure, and so is taken not to change HSE06's.", "The remaining notes are on the crystal's structure and ground state.", "Its volume ends 8% smaller than in the measured structure from which it began. The calculation leaves out thermal and zero-point expansion."]}, "run_times": {"this_property": ["HSE06 single point with band energies (60 atoms, 18 k-points, bands at 6 k-points): 83 s on 32 vCPUs (Intel Xeon).", "r²SCAN single point, 2 runs (60 atoms): 16 s (16 k-points) and 39 s (72 k-points) on 16 vCPUs (Intel Xeon).", "r²SCAN single point with band energies, 2 runs (60 atoms, 16 k-points): 31 s (bands at 25 k-points) and 32 s (bands at 53 k-points) on 16 vCPUs (Intel Xeon).", "r²SCAN+SOC single point with band energies (60 atoms, 16 k-points, with a search for the band edges over many further k-points): 5.2 min on 16 vCPUs (Intel Xeon).", "Together these used 2.6 vCPU-hours.", "Of these, the runs added for a study of the band edges with spin–orbit coupling (methods run: r²SCAN, r²SCAN+SOC) used 1.9 vCPU-hours.", "A calculation may also rest on runs that weren't added for it."]}}